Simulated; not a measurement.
{"step": "Ni(iPr-amd)2* → Ni(CH3CH(CH2)NC(CH3)NCH(CH3)CH3)(iPr-amd)* + H*", "covered_by": "Al*, 20 in the cell, or 12.2 a nm²", "abbreviations": {"iPr-amd": "N,N'-diisopropylacetamidinate, C8H17N2"}, "face": "NiAl(110)", "about": "Part of a network of reactions for the thermal atomic layer deposition of NiAl on itself. The slab was cut from the crystal at rev-vdW-DF2's lattice (a = 2.881 Å), and is 6.2 Å thick, with its lowest 50% of atoms held and Al and Ni outermost. In rev-vdW-DF2 it had the lowest surface energy of 8 endings of 5 low-index faces that aren't polar, each in its smallest cell, at chemical potentials midway between those of the film's equilibria with its two neighbouring solids. In rev-vdW-DF2's tests of this slab with Cl, CO and an adatom, a finer k-mesh than the energies' moved an energy of adsorption by up to 0.02 eV (1.2%), a wider cell (where the site was the same) by 0.01 eV (1.1%), and more held layers by 0.04 eV (2.9%), where the percentages are of those energies' mean size.", "method": "Plane-wave PAW DFT in our DFT code. rev-vdW-DF2 made the structures and vibrations, from starts that learned potentials proposed, and r²SCAN+rVV10, optB88-vdW and RPBE are single points on those structures. optB88-vdW is close kin to rev-vdW-DF2, so their agreement shows little. RPBE has no dispersion, so it binds large fragments too weakly, to the slab and to each other. A star marks what is adsorbed. Energies are electronic, with no zero-point energy unless they say so. PET-MAD ran with D3 dispersion. The slab is Al56Ni56, with its lowest 56 atoms held, in a cell of 1.64 nm² by 27.5 Å, with a dipole correction. Its k-mesh is 2×2 shifted for structures and 3×3 for energies, which are extrapolated from a Gaussian smearing of 0.2 eV. Each energy had a search for lower electronic states. rev-vdW-DF2's also tested for a magnet, and the other methods have spin only where it found one. In a bond or a structure the slab's atoms are marked (s) and the layer's (l), and z is from the slab's highest atom under the layer alone. Atoms count as bonded within 1.22 times the sum of their covalent radii plus 0.1 Å, and hollows of different stacking aren't told apart. Wavenumbers are with the slab held still, so by the reduced mass the stretch of a bond to one of its atoms is too low, by up to about half where that atom is much the lighter. The layer is held still too, so the stretch of a heavy atom's bond to one of its light atoms can be several times too low. The layer serves as the surface. Its atoms stay near their places in the lowest arrangement found in which all touch the slab, and none of the slab's moves by over about 1.8 Å. Each energy is taken against that layer alone. Whatever the equation names is added to the whole layer. Whether such a layer would form, or last at a process's temperature, isn't tested here. Each reactant and product is at its lowest found, in a cell of its own with the whole layer. But Ni(iPr-amd)2* was sought by landing the free molecule, so a lower form may lie behind a barrier. A path may pass through such a form, and the values still count from the given one.", "the_layer_alone_in_rev-vdW-DF2": {"copies_by_their_bonds": {"Al to 1 Al and 2 Ni": 10, "Al to 2 Al and 1 Ni": 6, "Al to 2 Al and 2 Ni": 4}, "contacts_of_bonding_length_between_copies": {"Al–Al": 47}}, "search": "The learned potential PET-MAD began 18 scans and 40 guesses with the bonds half made, and refined the lowest. DFT tried 2 of its lowest paths, and a lower one may exist. Moves between sites are taken to be faster than the step.", "known_errors": ["Against 15 barriers of small molecules on Ru, Rh, Ir and NiAl, derived from measurements (three are those of functionals that match molecular beams, one of them RPBE), the mean absolute error was 0.41 eV (46% of the mean size) in rev-vdW-DF2, 0.50 (55%) in r²SCAN+rVV10, 0.35 (39%) in optB88-vdW and 0.16 (18%) in RPBE. On average rev-vdW-DF2 put the 7 from the gas 0.56 eV (77%) too low, the 5 splittings on the surface 0.29 eV (31%) too low and the 3 recombinations 0.28 eV (22%) too high. In rev-vdW-DF2, 29 differences between them of over 0.2 eV (0.87 on average) were 58% off, and 86% had the right sign. So rev-vdW-DF2 missed our pass mark (0.2 eV and 25%, with differences under 50% off and 85% right in sign). RPBE met it. Trends between faces are barely tested. No measured case had a halogen, a precursor or a large ligand, or was on Mo or a silicide.", "In all 26 whole reactions that were checked against tabulated enthalpies (of metal halides, carbonyls and RuO₄), all four methods put the way from the gaseous precursor to the film too far uphill, by a mean 1.6 to 1.9 eV a molecule (47% to 57% of the mean size). Their spread doesn't show this error, and how it's shared among the steps is unknown.", "That check is of clean faces. Among spectators only two values were checked, water's binding among O on Ru and CO's barrier to burning among O on Rh (with 0.44 of a layer, against the measured 0.5), and the mean absolute error was 0.18 eV (20% of the mean size) in rev-vdW-DF2, 0.33 (37%) in r²SCAN+rVV10, 0.18 (21%) in optB88-vdW and 0.27 (30%) in RPBE. These are too few for a pass.", "A lower arrangement may exist. A fragment that is no step's reactant has seldom had such a start.", "Of 161 random states and tops on covered faces, a search twice as long from another seed found one lower by over 0.1 eV for 29 (18%), by 1.12 eV at most, and only a higher one for 25. It found one for 1 of the 2 that had none.", "In 14 random cases with no spin in the narrower cells, VASP's r²SCAN+rVV10 gave the saddles' heights over their two ends within 0.008 eV of this program's on average (1.0% of their mean size), and 0.04 eV at worst."], "outcome": "The top is a saddle that was converged on DFT's forces, with a negative curvature along its mode. DFT relaxations from its two sides gave the structures before and after it. Those could stop at 0.05 eV/Å, so either may be a shelf and no true minimum.", "top_above_the_reactants_eV": {"covered": {"rev-vdW-DF2": 1.25, "r²SCAN+rVV10": 1.28, "optB88-vdW": 1.31, "RPBE": 1.4, "range": "0.15 eV, 11% of their mean size (0.06 eV without RPBE)"}, "clean": {"rev-vdW-DF2": 0.97, "r²SCAN+rVV10": 0.77, "optB88-vdW": 1.09, "RPBE": 1.24}}, "top_above_the_free_molecule_eV": {"covered": {"rev-vdW-DF2": -2.23, "r²SCAN+rVV10": -2.16, "optB88-vdW": -2.55, "RPBE": 0.75, "range": "3.30 eV, 172% of their mean size (0.39 eV without RPBE)", "signs": "differ, but only by RPBE's"}, "clean": {"rev-vdW-DF2": -1.1, "r²SCAN+rVV10": -1.46, "optB88-vdW": -1.27, "RPBE": 2.24}}, "rise_of_the_top_from_the_clean_face_eV": {"rev-vdW-DF2": -1.12, "r²SCAN+rVV10": -0.69, "optB88-vdW": -1.27, "RPBE": -1.49, "range": "0.80 eV, 70% of their mean size (0.58 eV without RPBE)", "signs": "agree"}, "rates": {"about": "By transition-state theory, at kT/h over the highest in free energy of the top and the two sides, with no tunnelling, diffusion or count of equivalent paths. Where two fragments meet, a constant is per site, and is to be multiplied by both coverages. The adsorbate's atoms vibrate harmonically on a rigid slab, with imaginary modes and those under 50 cm⁻¹ raised to that, which understates the entropy of what is loosely bound. They leave out the layer's own vibrations and the entropy of its arrangements. The products apart have no energy here, so no rise to them is counted.", "°C": [200, 300, 400], "forward": {"rev-vdW-DF2_zero_point_change_to_the_top_eV": -0.2, "rev-vdW-DF2_prefactor_over_the_top_at_300_°C_per_s": "2.6e+12", "log10_rate_constant_per_s": {"rev-vdW-DF2": [1.2, 3.2, 4.6], "r²SCAN+rVV10": [0.9, 3.0, 4.4], "optB88-vdW": [0.5, 2.7, 4.2], "RPBE": [-0.4, 1.9, 3.5], "range": [1.6, 1.3, 1.1], "range_without_RPBE": [0.7, 0.5, 0.4]}}, "from_the_gas": {"about": "Of an ideal gas that is trapped at every collision, and then either leaves or takes this step, on 15 sites a nm².", "collisions_per_site_and_s_at_10_Pa": [4400.0, 4000.0, 3700.0], "log10_chance_per_collision": {"rev-vdW-DF2": [0.0, 0.0, 0.0], "r²SCAN+rVV10": [0.0, 0.0, 0.0], "optB88-vdW": [0.0, 0.0, 0.0], "RPBE": [-16.1, -14.9, -14.0], "range": [16.1, 14.9, 14.0], "range_without_RPBE": [0.0, 0.0, 0.0]}}}, "in_rev-vdW-DF2": {"apart": {"Ni(iPr-amd)2*": "Ni to 4 Al; N to 1 Al (×2)"}, "along_the_path": {"before": {"eV_against_the_top_on_the_structures_mesh": -1.24, "parting_C14–H17_Å": 1.11, "bonded": "Ni to 4 Al; N to 1 Al (×2)"}, "top": {"eV_against_the_top_on_the_structures_mesh": 0.0, "parting_C14–H17_Å": 1.52, "bonded": "Ni to 4 Al; N to 1 Al (×2); C to 1 Al; H to 1 Al"}, "after": {"eV_against_the_top_on_the_structures_mesh": -1.07, "parting_C14–H17_Å": 2.46, "bonded": "Ni to 4 Al; N to 1 Al (×2); C to 1 Al; H to 2 Al"}}, "at_the_top": {"bonds_to_the_slab_Å": {"Ni1–Al(l)": [2.35, 2.38, 2.44, 2.61], "N7–Al(l)": [1.92], "C14–Al(l)": [2.25], "H17–Al(l)": [1.96], "N34–Al(l)": [1.92]}, "own_bonds_Å": {"C2–C6": 1.52, "C6–N7": 1.36, "N7–C8": 1.48, "C8–C10": 1.54, "C8–C14": 1.53, "Ni1–N18": 2.05, "C6–N18": 1.32, "N18–C19": 1.48, "C19–C21": 1.54, "C19–C25": 1.52, "C29–C33": 1.51, "C33–N34": 1.35, "N34–C35": 1.48, "C35–C37": 1.53, "C35–C41": 1.53, "Ni1–N45": 2.05, "C33–N45": 1.33, "N45–C46": 1.49, "C46–C48": 1.54, "C46–C52": 1.54}, "bader_charge_e": -3.34, "bader_charges_e": {"Ni1": -1.09, "C2": 0.01, "C6": 0.99, "N7": -1.36, "C8": 0.34, "C10": 0.02, "C14": -0.42, "N18": -1.11, "C19": 0.35, "C21": 0.02, "C25": 0.01, "C29": 0.02, "C33": 1.0, "N34": -1.36, "C35": 0.34, "C37": 0.01, "C41": 0.02, "N45": -1.11, "C46": 0.33, "C48": 0.02, "C52": 0.0}, "work_function_eV": {"the_layer_alone": 4.48, "with_it": 3.31}, "wavenumbers_cm-1": "1364i 46 49 58 69 71 83 91 106 112 114 121 131 134 149 154 157 172 192 193 196 199 202 208 220 223 230 240 242 256 263 272 281 286 301 320 330 341 358 368 374 410 416 429 433 439 473 487 513 517 559 572 576 607 668 703 766 800 806 810 829 859 869 894 898 899 910 912 923 925 932 938 978 985 986 1001 1008 1010 1035 1067 1082 1091 1103 1113 1116 1120 1123 1126 1141 1150 1172 1190 1263 1268 1290 1293 1306 1314 1328 1333 1337 1342 1343 1345 1349 1352 1354 1358 1365 1366 1382 1410 1415 1417 1423 1424 1425 1428 1431 1436 1439 1439 1443 1446 1447 1453 1459 1459 1465 1468 1477 1496 2719 2850 2882 2884 2922 2929 2931 2939 2942 2944 2945 2947 2949 2964 2976 2987 2988 2998 2999 2999 3002 3002 3004 3010 3014 3020 3027 3036 3037 3048 3049 3084 3095", "structure_Å": "Ni1 0.00 0.00 3.78; C2 1.25 -3.93 5.30; H3 0.31 -4.45 5.09; H4 2.05 -4.53 4.85; H5 1.39 -3.91 6.40; C6 1.20 -2.55 4.67; N7 2.19 -2.17 3.81; C8 3.60 -2.51 4.08; H9 3.91 -3.40 3.48; C10 3.95 -2.80 5.55; H11 3.67 -3.81 5.88; H12 5.03 -2.71 5.69; H13 3.45 -2.08 6.22; C14 4.47 -1.32 3.64; H15 5.51 -1.44 3.96; H16 4.09 -0.43 4.18; H17 4.94 -1.73 2.26; N18 0.16 -1.75 4.84; C19 -0.83 -2.12 5.88; H20 -0.90 -3.21 5.96; C21 -0.32 -1.58 7.22; H22 -1.04 -1.79 8.03; H23 -0.16 -0.49 7.16; H24 0.64 -2.04 7.48; C25 -2.23 -1.62 5.53; H26 -2.89 -1.67 6.41; H27 -2.22 -0.58 5.16; H28 -2.68 -2.24 4.74; C29 1.24 2.65 7.07; H30 1.38 3.72 6.85; H31 2.08 2.32 7.68; H32 0.33 2.54 7.66; C33 1.17 1.85 5.79; N34 2.30 1.61 5.08; C35 3.68 1.93 5.51; H36 4.28 1.66 4.62; C37 3.97 3.42 5.73; H38 5.06 3.59 5.67; H39 3.63 3.79 6.71; H40 3.51 4.03 4.94; C41 4.20 1.06 6.66; H42 3.91 0.01 6.51; H43 3.83 1.38 7.64; H44 5.30 1.11 6.69; N45 0.03 1.39 5.29; C46 -1.27 2.06 5.60; H47 -1.91 1.74 4.75; C48 -2.00 1.63 6.87; H49 -3.02 2.05 6.84; H50 -1.53 2.01 7.79; H51 -2.10 0.54 6.96; C52 -1.22 3.60 5.53; H53 -2.22 3.99 5.29; H54 -0.52 3.94 4.76; H55 -0.91 4.05 6.49; Al(l) -0.98 -1.45 2.21; Al(l) 1.63 -1.28 2.20; Al(l) -0.74 1.41 1.93; Al(l) 1.90 1.32 3.23; Al(l) 4.00 -0.06 1.84"}}, "notes": ["Ni(iPr-amd)2* is bound differently on the clean face (Ni to 2 Al and 2 Ni; N to 1 Al (×2)), so the two faces' values are of unlike states.", "The two faces' tops are bound in unlike ways, so their difference includes a change of path."], "doubts": ["Some of these results are doubtful; see the notes after them."], "notes_on_the_results": {"doubts": ["Ni(iPr-amd)2* moves an atom of the slab or the layer by 1.48 Å, so it doesn't simply lie on the face as that was cut.", "The top moves an atom of the slab or the layer by 1.44 Å, so it doesn't simply lie on the face as that was cut."]}, "run_times": ["a search for a fragment's layers with the learned potential PET-MAD (146 atoms): 3,855 s on 16 vCPUs (AMD EPYC).", "anneals by molecular dynamics, and relaxations with a learned potential, and not DFT (132 atoms): 59 s on one shared H100.", "relaxations with a learned potential, and not DFT (132 atoms): 1 s on one shared H100.", "rev-vdW-DF2 relaxation of a slab in our DFT code, 5 runs (132 atoms): 71 to 334 s each on 16 vCPUs (AMD EPYC, Intel Xeon).", "rev-vdW-DF2 single point on a slab in our DFT code, with a search for lower electronic states, 3 runs (132 atoms): 49 to 558 s each on 16 vCPUs (AMD EPYC).", "a search for a fragment's poses with the learned potential PET-MAD (187 atoms): 2,725 s on 16 vCPUs (Intel Xeon).", "a search for a step's saddles with the learned potential PET-MAD (187 atoms): 3,193 s on 16 vCPUs (AMD EPYC).", "rev-vdW-DF2 search for a saddle and its ends in our DFT code, with the learned potential PET-MAD choosing the steps (187 atoms): 6,149 s on 16 vCPUs (AMD EPYC).", "r²SCAN+rVV10 single point on a slab in our DFT code, with a search for lower electronic states, 2 runs (132 to 187 atoms): 365 to 943 s each on 16 vCPUs (AMD EPYC, Intel Xeon).", "optB88-vdW single point on a slab in our DFT code, with a search for lower electronic states, 2 runs (132 to 187 atoms): 123 to 141 s each on 16 vCPUs (AMD EPYC, Intel Xeon).", "RPBE single point on a slab in our DFT code, with a search for lower electronic states, 2 runs (132 to 187 atoms): 98 to 125 s each on 16 vCPUs (AMD EPYC, Intel Xeon).", "rev-vdW-DF2 single point on a slab in our DFT code, with a search for lower electronic states (187 atoms): 538 s on 32 vCPUs (Intel Xeon).", "a run of our DFT code that needed more memory, 8 runs (187 atoms): 223 to 3,042 s each on 16 vCPUs (AMD EPYC, Intel Xeon).", "rev-vdW-DF2 force constants of an adsorbate by finite differences in our DFT code, 8 runs (187 atoms): 1,262 to 6,682 s each on 32 vCPUs (AMD EPYC, Intel Xeon).", "rev-vdW-DF2 force constants of an adsorbate by finite differences in our DFT code, 2 runs (187 atoms): 2,434 to 2,610 s each on 16 vCPUs (AMD EPYC, Intel Xeon)."]}